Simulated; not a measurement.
{"material": "amorphous SiO₂/largely crystalline HfO₂ with an oxide layer of 50% Ba and 50% Pa", "family": "dipole layers between amorphous silica and largely crystalline hafnia", "design": {"dopant": "Ba", "codopant": "Pa", "share": 50}, "added_cations_1e14_per_cm2": {"Ba": 3.63, "Pa": 3.63}, "method": "Learned potentials made this structure. NEP89 quenched the two films, and PET-MAD relaxed them, and then, with every mass set to 25 u, melted the middle of the stack at 5000 K, held it at 3200 K for 4.5 ps, cooled it to 1400 K in 9 ps and then to 100 K, and relaxed it. r²SCAN at 500 eV (PAW, Γ point, dipole correction) then relaxed it for up to 12 steps, towards 0.12 eV/Å. Atoms tagged 0 stayed where the potentials put them, and those tagged 2 moved as one body. The undoped stacks' and crystalline oxides' values were calculated beforehand in the DFT code, with the same PAW files. A threshold shift is the vacuum step of a blank, which is the same stack with a layer of HfO₂, less this stack's.", "check_against_measurements": "This method missed its check: for six elements, differences between mean shifts were 0.32 V off, where 0.25 was allowed and predicting no change gives 0.44. That supports a large change's direction, and not its size. The other quantities are unchecked. No measured shift was compared for Ba. No measured shift was compared for Pa.", "limits": "There is no silicon channel, gate metal or fixed charge, and the layer was put at the interface by hand. The potentials have no explicit long-range electrostatics. PET-MAD's energies favour large dipoles more than r²SCAN's do, so it probably exaggerates differences between layers. The slab's free faces can set its gap. The melt's height is fixed by an assumed volume for each oxide, which the added thickness mostly repeats.", "note": "This is one small glass. Its step scatters from glass to glass by 0.6 to 1.2 V, depending on the layer, so only the mean of many is a prediction. A state's shares are as the DFT code divides it among the atoms, and another division would give other shares.", "zero_of_the_shifts": "The blank only adds HfO₂ to HfO₂, which should shift nothing, yet its vacuum step lies 0.26 ± 0.05 V from that of the stack with no layer, for an unknown cause. So the zero of these shifts is unsure by about that much, and those from the blank were mostly more negative than the measured ones.", "threshold_shift_of_all_cells_V": {"mean": -0.665, "standard_error": 0.073, "cells": 128, "mean_from_the_stack_with_no_layer": -0.401}, "r2SCAN": {"vacuum_step_hafnia_less_silica_eV": -0.899, "slab_gap_eV": 2.903, "highest_filled_state_shares": {"Si": 0.0, "O": 0.74, "Hf": 0.01, "Ba": 0.0, "Pa": 0.24}, "lowest_empty_state_shares": {"Si": 0.0, "O": 0.08, "Hf": 0.0, "Ba": 0.0, "Pa": 0.91}, "threshold_shift_V": -1.503, "largest_force_left_eV_per_angstrom": 0.072, "dopants": {"Ba": {"effective_coordination_number": 6.13, "oxygen_bond_angstrom": 2.733, "share_of_its_oxygens_on_Si": 0.6, "share_of_its_oxygens_on_Hf": 0.2}, "Pa": {"effective_coordination_number": 4.7, "oxygen_bond_angstrom": 2.154, "share_of_its_oxygens_on_Si": 0.3, "share_of_its_oxygens_on_Hf": 0.55}}, "Si_O_Si_bridges": 42, "oxygens_on_one_Si": 12, "O_O_bonds": 0}, "structure_from_the_learned_potentials": {"cell_angstrom": [10.5, 10.5, 30.0], "elements": "Si O O O O O Si Si Si O O Si O O O O Si O Si O O Si Si O O O Si O O Si O O Si Si O Si O Si O O Si Si Si O O O O O Si O O O O O O O O O Si O O O Si O Si O Si O O O Si O Hf Hf Hf O O O O O O O O O O O O Hf Hf Hf O O Hf Hf Hf O Hf Hf O Hf Hf O O O O O Hf O O O Hf Hf O Hf O O O Hf O Hf O O O O O O O O Hf O O O O O O Hf Hf Hf O Hf O O O O Ba O Ba Pa O Pa O O Pa Ba O O O O O O O O Ba O O Pa", "tags": "1110001011101001010110000001010001111000110010010101001010110110100101012222112221122111111211222121212111221111211122122111122222122121222111221111111111111111111111", "positions_angstrom": [[9.832, 6.422, 11.078], [9.066, 5.474, 10.003], [5.877, 9.684, 10.672], [1.648, 9.165, 5.76], [3.771, 7.743, 5.382], [7.476, 1.032, 6.023], [1.278, 4.82, 15.571], [8.667, 5.42, 8.436], [5.294, 7.752, 17.563], [3.698, 2.648, 13.072], [3.037, 4.957, 11.735], [5.131, 8.196, 6.169], [9.395, 3.039, 13.375], [7.151, 5.95, 8.316], [3.136, 3.356, 7.325], [4.385, 8.12, 18.941], [9.757, 3.975, 6.414], [9.508, 8.029, 10.944], [4.71, 3.02, 7.297], [4.196, 1.447, 10.867], [1.983, 4.472, 9.392], [0.182, 9.459, 6.376], [2.316, 7.725, 6.078], [6.136, 0.165, 8.045], [9.752, 8.157, 6.039], [8.655, 4.036, 7.602], [6.038, 0.501, 6.486], [8.112, 9.991, 12.026], [9.465, 2.635, 5.608], [2.336, 5.648, 10.467], [4.958, 1.707, 6.359], [1.26, 6.576, 5.659], [10.224, 6.617, 6.224], [6.429, 9.844, 12.24], [2.174, 3.499, 15.875], [5.39, 2.444, 10.364], [2.23, 6.129, 15.698], [5.891, 5.716, 7.327], [1.317, 1.88, 8.627], [0.708, 3.971, 7.131], [6.691, 0.057, 9.545], [4.22, 4.132, 12.553], [0.189, 0.71, 8.786], [9.818, 6.382, 7.795], [7.415, 0.361, 15.499], [0.458, 9.828, 7.952], [9.933, 0.17, 5.66], [6.772, 1.558, 10.229], [9.016, 1.282, 6.376], [9.991, 8.516, 16.816], [6.062, 6.858, 6.153], [10.302, 0.159, 10.324], [9.345, 1.273, 7.997], [4.539, 5.926, 8.219], [3.239, 6.978, 10.015], [2.402, 7.455, 7.688], [8.657, 5.03, 14.864], [9.585, 5.311, 5.486], [4.164, 1.16, 12.476], [0.691, 4.74, 14.071], [4.741, 8.423, 7.74], [3.151, 0.11, 13.077], [9.617, 4.612, 13.638], [5.104, 2.772, 8.842], [9.057, 9.594, 10.727], [5.697, 9.625, 5.663], [1.774, 3.389, 8.196], [0.941, 6.294, 10.989], [5.662, 4.224, 6.728], [4.473, 5.081, 13.828], [3.788, 7.325, 8.495], [8.102, 9.752, 9.427], [4.499, 4.504, 24.178], [7.999, 9.756, 24.196], [6.249, 1.839, 23.081], [7.999, 0.724, 22.804], [9.866, 4.599, 21.042], [0.335, 0.348, 18.854], [6.25, 8.462, 24.565], [4.5, 3.251, 22.593], [8.002, 8.506, 22.611], [10.203, 0.697, 16.412], [5.978, 4.499, 20.296], [6.247, 5.651, 24.611], [6.246, 0.405, 24.617], [8.209, 6.137, 19.396], [6.442, 2.017, 20.909], [1.096, 9.827, 16.991], [4.602, 2.865, 20.336], [4.443, 9.344, 20.565], [6.048, 7.128, 20.988], [4.499, 0.723, 22.796], [7.91, 7.862, 20.441], [1.701, 6.434, 17.727], [4.498, 9.758, 24.193], [0.998, 0.725, 22.797], [0.999, 4.505, 24.184], [8.105, 4.002, 20.569], [4.501, 8.503, 22.61], [2.179, 0.984, 19.4], [7.997, 4.504, 24.182], [4.6, 7.664, 16.128], [2.749, 0.408, 24.614], [8.557, 3.661, 18.66], [4.313, 0.713, 19.834], [2.324, 9.77, 20.531], [2.75, 7.094, 23.09], [9.745, 3.212, 24.557], [7.992, 1.072, 18.27], [2.992, 7.267, 20.986], [4.633, 6.023, 19.896], [1.216, 8.024, 20.412], [9.752, 8.464, 24.567], [7.773, 0.609, 20.178], [8.533, 9.289, 19.271], [6.245, 9.093, 17.514], [7.999, 5.979, 22.798], [9.748, 1.842, 23.085], [1.964, 9.531, 15.294], [9.75, 7.095, 23.092], [2.751, 5.652, 24.611], [1.558, 8.291, 18.396], [7.816, 7.172, 16.373], [9.821, 7.557, 21.037], [2.633, 2.255, 20.979], [2.75, 3.212, 24.549], [0.994, 3.252, 22.599], [9.75, 0.407, 24.618], [2.749, 1.841, 23.08], [7.998, 3.252, 22.596], [2.663, 0.555, 17.537], [9.749, 5.652, 24.611], [1.0, 5.977, 22.797], [6.55, 4.469, 16.335], [0.999, 8.502, 22.61], [9.815, 2.022, 18.057], [0.999, 9.759, 24.192], [6.25, 7.094, 23.09], [6.248, 3.21, 24.55], [1.258, 4.114, 20.566], [6.448, 9.665, 20.73], [9.209, 1.913, 20.745], [4.5, 5.977, 22.793], [2.749, 8.464, 24.564], [3.135, 7.791, 13.843], [5.092, 2.448, 15.666], [4.586, 10.463, 15.801], [7.55, 2.712, 14.934], [4.394, 3.07, 18.346], [4.342, 4.079, 16.514], [1.104, 5.987, 19.577], [3.441, 5.598, 18.063], [8.243, 5.46, 17.317], [6.676, 6.413, 14.041], [5.739, 0.741, 12.851], [5.943, 8.651, 13.158], [5.304, 3.764, 11.32], [5.893, 6.35, 18.155], [0.995, 2.885, 19.011], [3.315, 4.595, 20.512], [9.03, 2.899, 16.342], [6.618, 3.519, 13.541], [1.131, 1.52, 14.123], [9.34, 5.79, 12.499], [0.249, 5.19, 16.834], [8.269, 9.611, 16.917]]}, "structure_after_r2SCAN": {"cell_angstrom": [10.5, 10.5, 30.0], "elements": "Si O O O O O Si Si Si O O Si O O O O Si O Si O O Si Si O O O Si O O Si O O Si Si O Si O Si O O Si Si Si O O O O O Si O O O O O O O O O Si O O O Si O Si O Si O O O Si O Hf Hf Hf O O O O O O O O O O O O Hf Hf Hf O O Hf Hf Hf O Hf Hf O Hf Hf O O O O O Hf O O O Hf Hf O Hf O O O Hf O Hf O O O O O O O O Hf O O O O O O Hf Hf Hf O Hf O O O O Ba O Ba Pa O Pa O O Pa Ba O O O O O O O O Ba O O Pa", "tags": "1110001011101001010110000001010001111000110010010101001010110110100101012222112221122111111211222121212111221111211122122111122222122121222111221111111111111111111111", "positions_angstrom": [[9.959, 6.404, 11.038], [9.113, 5.47, 10.001], [5.954, 9.618, 10.601], [1.648, 9.165, 5.76], [3.771, 7.743, 5.382], [7.476, 1.032, 6.023], [1.819, 4.906, 15.516], [8.667, 5.42, 8.436], [6.102, 7.836, 17.468], [3.916, 2.604, 13.014], [3.267, 4.911, 11.678], [5.131, 8.196, 6.169], [9.921, 3.182, 13.356], [7.151, 5.95, 8.316], [3.136, 3.356, 7.325], [5.183, 8.177, 18.835], [9.757, 3.975, 6.414], [9.655, 8.003, 10.856], [4.71, 3.02, 7.297], [4.337, 1.404, 10.792], [2.037, 4.443, 9.399], [0.182, 9.459, 6.376], [2.316, 7.725, 6.078], [6.136, 0.165, 8.045], [9.752, 8.157, 6.039], [8.655, 4.036, 7.602], [6.038, 0.501, 6.486], [8.184, 9.896, 11.947], [9.465, 2.635, 5.608], [2.461, 5.6, 10.469], [4.958, 1.707, 6.359], [1.26, 6.576, 5.659], [10.224, 6.617, 6.224], [6.519, 9.758, 12.155], [2.599, 3.504, 15.749], [5.536, 2.393, 10.314], [2.969, 6.05, 15.639], [5.891, 5.716, 7.327], [1.317, 1.88, 8.627], [0.708, 3.971, 7.131], [6.773, 0.002, 9.498], [4.469, 4.082, 12.496], [0.189, 0.71, 8.786], [9.818, 6.382, 7.795], [8.148, 0.439, 15.308], [0.458, 9.828, 7.952], [9.933, 0.17, 5.66], [6.907, 1.509, 10.15], [9.016, 1.282, 6.376], [10.713, 8.607, 16.663], [6.062, 6.858, 6.153], [10.324, 0.155, 10.305], [9.345, 1.273, 7.997], [4.539, 5.926, 8.219], [3.294, 6.984, 10.025], [2.402, 7.455, 7.688], [9.124, 5.108, 14.916], [9.585, 5.311, 5.486], [4.29, 1.1, 12.387], [1.118, 5.048, 14.052], [4.741, 8.423, 7.74], [3.234, 0.064, 12.898], [10.052, 4.752, 13.651], [5.104, 2.772, 8.842], [9.13, 9.536, 10.65], [5.697, 9.625, 5.663], [1.774, 3.389, 8.196], [1.06, 6.225, 10.974], [5.662, 4.224, 6.728], [4.845, 5.014, 13.73], [3.788, 7.325, 8.495], [8.169, 9.675, 9.346], [5.369, 4.568, 24.058], [8.869, 9.82, 24.077], [7.119, 1.903, 22.962], [8.869, 0.788, 22.684], [10.752, 4.651, 20.954], [1.18, 0.443, 18.755], [7.12, 8.526, 24.446], [5.37, 3.314, 22.474], [8.872, 8.569, 22.491], [10.93, 0.727, 16.348], [6.773, 4.53, 20.091], [7.117, 5.715, 24.491], [7.116, 0.469, 24.498], [9.022, 6.125, 19.398], [7.285, 2.074, 20.8], [1.848, 9.854, 16.919], [5.428, 2.919, 20.23], [5.28, 9.421, 20.458], [6.902, 7.166, 20.889], [5.369, 0.787, 22.676], [8.746, 7.93, 20.335], [2.516, 6.481, 17.642], [5.368, 9.822, 24.073], [1.868, 0.788, 22.677], [1.869, 4.569, 24.064], [8.97, 4.149, 20.472], [5.371, 8.567, 22.49], [3.051, 1.084, 19.215], [8.867, 4.567, 24.062], [5.393, 7.613, 16.054], [3.619, 0.472, 24.494], [9.335, 3.733, 18.572], [5.177, 0.773, 19.729], [3.172, 9.847, 20.361], [3.62, 7.157, 22.971], [10.615, 3.276, 24.437], [8.794, 1.126, 18.156], [3.871, 7.35, 20.877], [5.461, 6.098, 19.816], [2.08, 8.093, 20.314], [10.622, 8.528, 24.447], [8.593, 0.686, 20.068], [9.285, 9.308, 19.068], [6.968, 9.228, 17.35], [8.869, 6.043, 22.678], [10.618, 1.906, 22.966], [2.736, 9.344, 15.298], [10.62, 7.159, 22.972], [3.621, 5.716, 24.492], [2.33, 8.326, 18.286], [8.532, 7.274, 16.344], [10.67, 7.658, 20.906], [3.47, 2.312, 20.862], [3.62, 3.276, 24.429], [1.864, 3.315, 22.48], [10.62, 0.471, 24.498], [3.619, 1.905, 22.96], [8.868, 3.316, 22.477], [3.474, 0.542, 17.368], [10.619, 5.716, 24.492], [1.87, 6.04, 22.678], [7.086, 4.434, 16.398], [1.869, 8.566, 22.49], [10.598, 2.116, 17.954], [1.869, 9.822, 24.073], [7.12, 7.158, 22.97], [7.118, 3.274, 24.431], [2.126, 4.155, 20.458], [7.301, 9.705, 20.637], [10.056, 1.947, 20.601], [5.37, 6.041, 22.673], [3.619, 8.528, 24.444], [3.441, 7.726, 13.598], [5.662, 2.43, 15.587], [5.243, 10.351, 15.559], [8.105, 2.753, 14.966], [4.871, 3.004, 18.28], [4.876, 4.007, 16.452], [2.0, 6.046, 19.498], [4.292, 5.616, 17.945], [8.857, 5.529, 17.27], [7.032, 6.409, 14.098], [5.854, 0.651, 12.778], [6.048, 8.564, 13.078], [5.556, 3.683, 11.301], [6.802, 6.511, 18.129], [1.81, 2.976, 18.875], [4.162, 4.668, 20.439], [9.755, 2.974, 16.241], [7.21, 3.601, 13.561], [1.464, 1.64, 14.109], [9.558, 5.86, 12.517], [0.884, 5.379, 16.809], [9.009, 9.685, 16.795]]}, "run_times": ["melt and quench of 2 cells with the learned potential PET-MAD, 64 runs (166 atoms): 2,533 to 7,048 s each on 4 vCPUs (AMD EPYC, Intel Xeon).", "r²SCAN relaxation, 128 runs (166 atoms): 292 to 1,799 s each on 16 vCPUs (AMD EPYC, Intel Xeon).", "HSE06 single point, 4 runs (166 atoms): 450 to 884 s each on 16 vCPUs (AMD EPYC, Intel Xeon)."]}